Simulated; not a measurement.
{"formula": "Cs3PmV2O8", "space_group": "P-3m1", "property": "refractive index and optical absorption", "method": {"name": "r²SCAN by independent particles, moved to HSE06's gap, without excitons, local fields, phonons or spin–orbit coupling", "program": "our DFT code", "known_error": "We have no test with 4f electrons held in the core, and in our tests on 54 other crystals with direct gaps over 1.2 eV, it missed the refractive index measured below the gap by 3% on average."}, "notes": ["The 4f electrons of Pm are held in the core, so every transition from or to them is missing, and the real crystal can absorb light below these onsets.", "The onsets share the error of HSE06's gap. In our tests on 35 oxides of early transition metals to which it gave over 4 eV, HSE06's gap was always wider than the measured one, mostly an edge of absorption, by 1.0 eV on average.", "Coordinates of k are in the reciprocal axes of the conventional cell.", "The remaining notes are on the crystal's structure and ground state.", "Pm is calculated as trivalent, with its 4f electrons held in the core, so their moment and levels are left out. Its PAW file is pslibrary's, regenerated with an added f projector that was set by agreement with VASP.", "The gap in r²SCAN is usually too narrow, but the 4f levels that are left out, above all Pr's and Tb's, can really lie inside a wide gap, and make the real one narrower still."], "values": {"refractive_index_at_long_wavelengths": 1.84, "electronic_permittivity": 3.4, "refractive_index_at_589_nm": 1.88, "refractive_index_at_589_nm_by_polarisation": {"across c": 1.88, "along c": 1.9}, "birefringence_at_long_wavelengths": 0.023, "birefringence_at_589_nm": 0.023, "abbe_number": 31, "onset_of_direct_absorption_at_1_per_μm_eV": 5.04, "onset_above_band_gap_eV": 0.11, "onset_of_direct_absorption_at_10_per_μm_eV": 5.31, "direct_absorption_at_589_nm_per_μm": 0, "efficiency_of_an_ideal_solar_cell_0.5_μm_thick_by_direct_absorption_percent": 0.0}, "structure": {"cell": {"a": 6.185, "c": 8.344}, "sites": [["Cs", "1a", 0, 0, 0], ["Cs", "2d", "1/3", "2/3", 0.2765], ["Pm", "1b", 0, 0, 0.5], ["V", "2d", "1/3", "2/3", 0.7288], ["O", "2d", "1/3", "2/3", 0.9272], ["O", "6i", 0.1798, 0.8202, 0.6618]], "relaxed_in": "r²SCAN", "starting_structure": "a calculated one from the Alexandria database"}, "ground_state": {"method": "r²SCAN", "program": "our DFT code", "energy_above_hull_meV_per_atom": 0, "magnetic_order_without_4f_moments": "none"}, "notes_on_the_results": {"notes": ["Every transition is moved up by 1.15 eV, which makes the least direct gap 5.04 eV, as in HSE06. The band gap in HSE06 is 4.93 eV, and without phonons nothing is absorbed between the two.", "The transition across r²SCAN's least direct gap, at a point near k = (0, 0, 0.17), is weak: its Kane energy 2|p|²/m is 0.30 eV, as a mean over polarisations (0.22 across c and 0.46 along c). Several states lie at each end, and the Kane energy is summed over those at one end. The first transition at that point whose mean Kane energy is 1 eV or more lies 0.34 eV higher.", "Up to 12 eV, the mean ε₂, smoothed by 0.1 eV, has peaks of 3.7 at 5.7 eV, 3.3 at 6.9 eV, 4.5 at 8.7 eV and 4.4 at 9.1 eV."]}, "run_times": {"this_property": ["Our DFT code, HSE06 single point with band energies (14 atoms, 18 k-points, bands at 4 k-points): 78 s on 16 vCPUs (Intel Xeon).", "Our DFT code, r²SCAN single point with independent-particle optics (14 atoms, 72 k-points, 125 bands, k·p interpolation between the k-points): 61 s on 4 vCPUs (Intel Xeon).", "Our DFT code, r²SCAN single point with independent-particle optics (14 atoms, 72 k-points, 1 k-point for the optics, 44 empty bands): 21 s on 4 vCPUs (Intel Xeon).", "Together these used 26 vCPU-minutes."]}}